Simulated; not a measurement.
{"formula": "Tl2Hg3Se4", "space_group": "C2/c", "property": "relaxed structure and ground state", "method": {"name": "rev-vdW-DF2", "program": "VASP 6.6.1", "in_general": "The crystal is relaxed with density functional theory in VASP, a plane-wave PAW code, using rev-vdW-DF2, a nonlocal van der Waals functional, with spin. DFT starts from a learned potential's guess (PET-MAD or PET-OMat) where that lies near the starting structure, and from the starting structure too where the guess goes far. A few collinear magnetic orders are tried wherever a moment survives, and the relaxation keeps the starting symmetry unless such an order lowers it. All this is at 0 K, for perfectly ordered crystals, without zero-point energy, spin–orbit coupling or a Hubbard U. VASP gives the energies, forces and stresses, and our own optimiser moves the atoms and the cell, with the stress corrected for the finite cutoff.", "caveats": ["Spin–orbit coupling, which is left out, may narrow or close this gap. In our tests on 202 insulators with thallium, pooled over methods from PBE and r²SCAN to hybrids and G₀W₀, it took 0.15 eV off the gap in the median, and up to 1.0."]}, "structure": {"cell": {"a": 12.127, "b": 7.029, "c": 13.43, "beta": 116.68}, "sites": [["Tl", "8f", 0.1663, 0.0857, 0.0481], ["Hg", "4e", 0, 0.1363, 0.25], ["Hg", "8f", 0.0573, 0.3803, 0.6524], ["Se", "8f", 0.1001, 0.359, 0.4344], ["Se", "8f", 0.1848, 0.102, 0.7637]], "relaxed_in": "rev-vdW-DF2", "starting_structure": "a measured one from the Crystallography Open Database", "before_relaxation": {"space_group": "C2/c", "cell": {"a": 11.977, "b": 6.926, "c": 13.203, "beta": 116.36}, "sites": [["Tl", "8f", 0.1648, 0.0865, 0.0456], ["Hg", "4e", 0, 0.1338, 0.25], ["Hg", "8f", 0.0625, 0.3835, 0.6529], ["Se", "8f", 0.0972, 0.3621, 0.4309], ["Se", "8f", 0.1828, 0.1018, 0.7631]]}}, "values": {"volume_Å3_per_atom": 28.41, "density_g_per_cm3": 8.61, "formation_energy_eV_per_atom": -0.239, "band_gap_eV": 0.91, "least_direct_gap_eV": 0.94, "magnetic_order": "none"}, "measured": ["Measured at an unlisted temperature: a = 11.977 Å, b = 6.926 Å, c = 13.203 Å and β = 116.36° (Johnsen et al., Chemistry of Materials, 2011; COD 4000818). The relaxed volume is 4.2% larger. In the measured cell, the relaxed fractional coordinates put every atom within 0.07 Å of its measured place."], "notes_on_the_results": {"notes": ["Relaxed Tl₂Hg₃Se₄: space group C2/c, 18 atoms in the primitive cell, 28.41 Å³ per atom, 8.61 g/cm³", "Neighbours: Tl has 4 Se at 3.10 to 3.41 Å, 1 Hg at 3.51 Å and 1 Tl at 3.67 Å [TlSe₄, all to one side, with angles of 66 to 156°; 2 more Se at 3.86 to 3.93 Å]. Hg1 has 4 Se (2 at 2.71 and 2 at 2.74 Å) [HgSe₄ tetrahedron, angles 105 to 116°]. Hg2 has 4 Se (2 at 2.52, 1 at 3.20 and 1 at 3.21 Å, the nearest two 166° apart), 1 Hg at 3.47 Å and 1 Tl at 3.51 Å [HgSe₄, with angles of 79 to 166°]. Se1 has 3 Hg (1 at 2.52, 1 at 2.71 and 1 at 3.20 Å, the nearest two 94° apart) and 2 Tl at 3.17 and 3.41 Å. Se2 has 3 Hg (1 at 2.52, 1 at 2.74 and 1 at 3.21 Å, the nearest two 100° apart) and 2 Tl at 3.10 and 3.22 Å.", "Formation energy: −0.239 eV per atom, from hcp Tl (space group P6_3/mmc), β-Hg (space group I4/mmm; rev-vdW-DF2 puts this form 18 meV per atom lower than α-Hg) and trigonal Se (space group P3_121).", "Magnetism: no moments survive from a start with parallel spins.", "Band gap (rev-vdW-DF2): 0.91 eV, indirect, from a point near k = (0.73, 0.36, −0.28) to Γ. The least direct gap is 0.94 eV, at Γ. Spin–orbit coupling, which is left out, may narrow or close this gap. In our tests on 202 insulators with thallium, pooled over methods from PBE and r²SCAN to hybrids and G₀W₀, it took 0.15 eV off the gap in the median, and up to 1.0. Here k is in the reciprocal axes of the conventional cell."]}, "run_times": {"this_calculation": ["VASP, rev-vdW-DF2 single point, 2 runs (18 atoms): 2.6 min (15 k-points, spin-polarised, light settings) and 3.6 min (72 k-points) on 32 vCPUs (Intel Xeon).", "The learned potential PET-OMat, finite-difference Hessian to precondition DFT's relaxation, 3 runs (18 atoms): 11 to 12 s each on 4 vCPUs (AMD EPYC), summing to 35 s.", "VASP, rev-vdW-DF2 relaxation, 3 runs (18 atoms): from 4.6 min (15 k-points, 4 steps) to 7.9 min (50 k-points, 3 steps) on 32 vCPUs, summing to 17 min.", "VASP, rev-vdW-DF2 single point with band energies (18 atoms, 50 k-points, bands at 129 k-points): 12 min on 32 vCPUs (AMD EPYC).", "Together these used 19 vCPU-hours."]}}